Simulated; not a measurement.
{"formula": "Ra2MgCl6", "space_group": "P2_1/c", "property": "lattice thermal conductivity", "of": {"temperature_K": 300}, "method": {"name": "the phonons' Boltzmann equation with three-phonon, four-phonon and isotope scattering, and wave-like tunnelling between branches, on forces from r²SCAN+rVV10", "program": "The DFT code, phono3py 4.13 and FourPhonon 1.3, with our own scripts for the force constants", "known_error": "In our test of r²SCAN near 300 K on 7 crystals with such strongly damped phonons, it was typically a factor of 1.4 from the measured value, and mostly too low."}, "notes": ["The crystal is taken as perfectly ordered, and any mixing of its elements on one kind of site, as in a solid solution, would usually lower the conductivity, and greatly if their masses differ widely.", "The conductivity is a mean over directions, for the perfect lattice as it is at 0 K, whether or not that survives to this temperature.", "The force constants were fitted to the forces in 78 randomly displaced supercells, with Born charges found by perturbation theory with r²SCAN.", "The strongest bonds set the cubic forces' share, which says little of a loosely held atom.", "The carriers' medians are weighted by the heat that each mode carries, and that of the free path needn't be the product of the other two. These medians follow whichever modes still carry the heat, so more scattering can raise them.", "Branches are counted from the lowest at each wavevector.", "The phonons' mesh has 405 wavevectors, and a listed mode's share of the heat is that of all its equivalent wavevectors together. The modes nearest Γ also stand for the longer waves that the mesh misses, so their shares, and those of the lowest frequencies, depend on the mesh. The four-phonon rates are sampled at random, so the lifetime and share of a mode that is scattered mostly that way can be far off.", "Tunnelling between branches is in the conductivity, and is left out of the shares of the heat and of the medians.", "Ra is taken as one isotope, and the defects that radioactive decay leaves in a real crystal, which lower its conductivity, are left out.", "Wavevectors q are in the reciprocal axes of the conventional cell.", "The vibrations are calculated without spin–orbit coupling, which can shift them with such heavy atoms.", "The remaining notes are on the crystal's structure and ground state.", "Nearly all the compounds of Ra from which the hull is built are copies of like elements' compounds, so a missing competing phase is likelier than usual.", "The gap of a halide in r²SCAN+rVV10 is typically 25 to 35% too narrow, by our tests."], "caution": "Some of these results are doubtful; see the notes after them.", "structure": {"cell": {"a": 6.993, "b": 6.97, "c": 12.091, "beta": 125.12}, "sites": [["Ra", "4e", 0.2575, 0.0329, 0.7512], ["Mg", "2a", 0, 0, 0], ["Cl", "4e", 0.2018, -0.0034, 0.2469], ["Cl", "4e", 0.2398, 0.7242, 0.0217], ["Cl", "4e", 0.2989, 0.2192, 0.025]], "relaxed_in": "r²SCAN+rVV10", "starting_structure": "a guess, made by putting other elements into another crystal's structure, with its cell estimated from like compounds, by learned potentials and a fit to DFT's volumes"}, "values": {"conductivity_W_per_m_K": 0.51, "conductivity_by_axis_W_per_m_K": {"a": 0.53, "b": 0.5, "c": 0.51}, "isotopically_pure_conductivity_W_per_m_K": 0.51, "conductivity_in_100_nm_grains_W_per_m_K": 0.47, "conductivity_by_axis_within_one_100_nm_grain_W_per_m_K": {"a": 0.48, "b": 0.46, "c": 0.47}, "frequency_below_which_heat_is_carried_in_100_nm_grains_cm-1": {"50%": 29, "90%": 175}, "percent_of_heat_by_the_lowest_three_branches_in_100_nm_grains": 58, "lattice_thermal_diffusivity_mm2_per_s": 0.34, "isochoric_heat_capacity_MJ_per_m3_K": 1.47, "heat_carriers": {"median_free_path_nm": 5.4, "median_speed_km_per_s": 1.2, "median_lifetime_ps": 4.4, "percent_of_heat_capacity_that_carries_half_the_heat": 1.2}, "frequency_below_which_heat_is_carried_cm-1": {"50%": 26, "90%": 169}, "percent_of_heat_by_frequency_cm-1": {"0 to 20": 38, "20 to 40": 30, "40 to 60": 8, "60 to 80": 1, "80 to 100": 4, "100 to 120": 5, "120 to 140": 2, "140 to 160": 1, "160 to 180": 3, "180 to 200": 3, "over 200": 5}, "percent_of_heat_by_branch": {"1": 20, "2": 28, "3": 15, "4": 4, "5": 2, "6": 2, "7 to 54": 29}, "modes_that_carry_the_most_heat": [{"branch": 2, "at": "q = (0, 1/9, 0)", "equivalent_wavevectors": 2, "frequency_cm-1": 9, "speed_km_per_s": 1.8, "lifetime_ps": 45, "percent_of_heat": 3.2}, {"branch": 2, "at": "q = (1/9, 0, −1/5)", "equivalent_wavevectors": 2, "frequency_cm-1": 10, "speed_km_per_s": 1.7, "lifetime_ps": 34, "percent_of_heat": 2.6}, {"branch": 2, "at": "q = (1/9, 0, 0)", "equivalent_wavevectors": 2, "frequency_cm-1": 11, "speed_km_per_s": 1.7, "lifetime_ps": 27, "percent_of_heat": 2.1}, {"branch": 1, "at": "q = (1/9, 0, −1/5)", "equivalent_wavevectors": 2, "frequency_cm-1": 9, "speed_km_per_s": 1.5, "lifetime_ps": 37, "percent_of_heat": 2.1}, {"branch": 2, "at": "q = (1/9, 1/9, −1/5)", "equivalent_wavevectors": 4, "frequency_cm-1": 14, "speed_km_per_s": 1.7, "lifetime_ps": 16, "percent_of_heat": 2.0}, {"branch": 1, "at": "q = (0, 1/9, 0)", "equivalent_wavevectors": 2, "frequency_cm-1": 8, "speed_km_per_s": 1.5, "lifetime_ps": 34, "percent_of_heat": 1.6}, {"branch": 2, "at": "q = (1/9, 1/9, 0)", "equivalent_wavevectors": 4, "frequency_cm-1": 14, "speed_km_per_s": 1.6, "lifetime_ps": 14, "percent_of_heat": 1.6}, {"branch": 2, "at": "q = (0, 1/9, 1/5)", "equivalent_wavevectors": 4, "frequency_cm-1": 15, "speed_km_per_s": 1.7, "lifetime_ps": 13, "percent_of_heat": 1.6}], "heat_capacity_weighted_anharmonic_linewidth_percent_of_frequency": 7.2, "cubic_forces_at_classical_thermal_displacements_percent_of_harmonic": 21, "four_phonon_percent_of_heat_carrying_phonons_scattering": 17, "tunnelling_percent_of_conductivity": 40}, "ground_state": {"method": "r²SCAN+rVV10", "program": "dft", "energy_above_hull_meV_per_atom": 3, "magnetic_order": "none"}, "notes_on_the_results": {"notes": ["The conductivity would be 13% higher without four-phonon scattering, and unchanged in the relaxation-time approximation.", "Our own correction for the longest sound waves, which phono3py's mesh samples poorly, gives 8% of the conductivity.", "The grains' walls are taken to scatter every phonon. The conductivity in grains includes 0.20 W/(m K) of tunnelling, which was calculated again with the walls' scattering added to the modes' widths. The values by axis within one grain include tunnelling.", "Tunnelling isn't calculated again for the mean values without four-phonon scattering and with one isotope of each element, but is held at 0.20 W/(m K).", "By the fitted force constants, the lowest optical mode at Γ is 26 cm⁻¹, moving the atoms mostly along b, with 85% of its kinetic energy on Ra and 15% on Cl; and the lowest mode of the waves that double the cell, at q = (0, 0, 1/2), is 18 cm⁻¹, moving the atoms mostly along b, with 77% of its kinetic energy on Ra and 22% on Cl. Under 40 cm⁻¹ the fit can be off by tens of cm⁻¹, and can hide a weak instability. A mode can be low because its atoms are heavy, so these shares needn't show which atom is held most loosely.", "At 300 K its phonons are strongly damped. Heat then also shifts their frequencies, which is left out, and can change the value by a third or more.", "A separate calculation of its harmonic spectrum, by frozen waves, found no imaginary mode at its own wavevectors."]}, "run_times": {"this_property": ["Drawing of randomly displaced supercells: 1 s on 4 vCPUs (Intel Xeon).", "r²SCAN+rVV10 single point, 82 runs: from 38 s (90 atoms, 1 k-point) to 4.5 min (72 atoms, 2 k-points) on 16 vCPUs, summing to 2.3 h.", "r²SCAN DFPT permittivity and Born charges with their ground state (18 atoms, 24 k-points, 96-point k-mesh for the field's response in a reduced basis): 4.0 min on 16 vCPUs (Intel Xeon).", "phono3py and FourPhonon, phonon Boltzmann transport with three-phonon scattering and randomly sampled four-phonon processes, after a fit of force constants to given forces (18 atoms, 405 three-phonon q-points): 4.4 min on 16 vCPUs (AMD EPYC).", "Together these used 38 vCPU-hours."]}}